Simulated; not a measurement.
{"formula": "CdSb2", "space_group": "I4_122", "property": "Seebeck coefficient against doping and temperature", "of": {"carriers": "electrons"}, "method": {"name": "Boltzmann equation at a constant relaxation time, on HSE06's bands with spin–orbit coupling, as our own script fitted them to its levels and r²SCAN's", "program": "The DFT code and BoltzTraP2 26.3.1", "known_error": "In our tests on five undoped semimetals at 300 K, it had the wrong sign in two, and missed the measured coefficients by 8 to 79 μV/K, while it gave another, Fe₂VAl, a false gap of about 1 eV. In later tests with the DFT code on ScAs and WSi₂, whose bands overlap by over 1 eV, it had the right signs, and missed their small coefficients by up to 7 μV/K. In our tests on 16 doped crystals with gaps under 1 eV in r²SCAN, it missed 66 measured coefficients by 20 μV/K in the median, and nine in ten by under 70."}, "notes": ["BoltzTraP2 interpolated the bands from 302 k-points that symmetry leaves distinct, and misses further points near the edges by about 2 meV.", "The undoped values hang on the gap, and the coefficient above all on the assumption that electrons and holes have the same relaxation time. At 300 K they hold only for a perfect crystal, since a real one's defects can outnumber so few carriers.", "Each mass is that of one parabolic band with as many electrons and the same conductivity or Seebeck coefficient. Those are of the electrons alone, and count the undoped crystal's own among them.", "The values without an axis are for grains of all orientations side by side.", "While one sign of carrier conducts, the coefficient depends on how the relaxation time changes with energy, and not on its length. The second set of values has scattering in proportion to the density of states, which in doped crystals missed measurements by more, nearly always falling short, and sometimes had the wrong sign.", "Doping only moves the Fermi level in the static crystal's bands, which is crude at 10²¹ per cm³. Phonon drag and polarons are left out, and whether the crystal can be so doped or so heated isn't calculated."], "caution": "Some of these results are doubtful; see the notes after them.", "structure": {"cell": {"a": 8.652, "c": 5.04}, "sites": [["Cd", "4a", 0, 0, 0], ["Sb", "8f", 0.4569, 0.25, 0.125]], "relaxed_in": "r²SCAN+rVV10", "starting_structure": "a calculated one from the Alexandria database"}, "values": {"net_doping_per_cm3": [1e+18, 1e+19, 1e+20, 1e+21], "seebeck_coefficient_microvolt_per_K": {"300 K": [-264, -107, -39, null], "600 K": [-286, -193, -75, null], "900 K": [-147, -217, -110, null]}, "seebeck_coefficient_with_scattering_by_density_of_states_microvolt_per_K": {"300 K": [-209, -64, -13, null], "600 K": [-273, -123, -27, null], "900 K": [-216, -161, -43, null]}, "seebeck_coefficient_by_axis_microvolt_per_K": {"a": {"300 K": [-261, -107, -40, null], "600 K": [-255, -197, -77, null], "900 K": [-80, -206, -110, null]}, "c": {"300 K": [-266, -108, -37, null], "600 K": [-312, -190, -74, null], "900 K": [-212, -226, -109, null]}}, "conductivity_over_relaxation_time_1e18_per_ohm_m_s": {"300 K": [0.18, 1.8, 17, null], "600 K": [0.23, 1.7, 16, null], "900 K": [0.97, 2.0, 16, null]}, "conductivity_over_relaxation_time_by_axis_1e18_per_ohm_m_s": {"a": {"300 K": [0.12, 1.1, 12, null], "600 K": [0.16, 1.2, 12, null], "900 K": [0.72, 1.4, 11, null]}, "c": {"300 K": [0.31, 3.0, 27, null], "600 K": [0.38, 2.9, 26, null], "900 K": [1.5, 3.2, 25, null]}}, "undoped_seebeck_coefficient_microvolt_per_K": {"300 K": -172, "600 K": -133, "900 K": -121}, "undoped_seebeck_coefficient_with_scattering_by_density_of_states_microvolt_per_K": {"300 K": -409, "600 K": -306, "900 K": -222}, "undoped_seebeck_coefficient_by_axis_microvolt_per_K": {"a": {"300 K": -92, "600 K": -32, "900 K": -44}, "c": {"300 K": -245, "600 K": -232, "900 K": -198}}, "undoped_conductivity_over_relaxation_time_1e18_per_ohm_m_s": {"300 K": 0.0011, "600 K": 0.13, "900 K": 0.91}, "undoped_conductivity_over_relaxation_time_by_axis_1e18_per_ohm_m_s": {"a": {"300 K": 0.00078, "600 K": 0.095, "900 K": 0.68}, "c": {"300 K": 0.0017, "600 K": 0.19, "900 K": 1.4}}, "undoped_carriers_of_each_sign_per_cm3": {"300 K": 3900000000000000.0, "600 K": 5.3e+17, "900 K": 4.1e+18}, "fermi_level_above_the_conduction_band_bottom_eV": {"300 K": [-0.01, 0.09, 0.35, null], "600 K": [-0.07, 0.07, 0.34, null], "900 K": [-0.05, 0.03, 0.32, null]}, "conductivity_mass_in_electron_masses": {"300 K": [0.15, 0.16, 0.17, null], "600 K": [0.16, 0.16, 0.17, null], "900 K": [0.16, 0.17, 0.18, null]}, "seebeck_mass_in_electron_masses": {"300 K": [0.16, 0.18, 0.28, null], "600 K": [0.19, 0.21, 0.28, null], "900 K": [0.23, 0.24, 0.29, null]}, "highest_power_factor_over_relaxation_time_1e10_W_per_m_K2_s": {"300 K": 2.8, "600 K": 9.6, "900 K": 19}, "doping_at_that_power_factor_per_cm3": {"300 K": 5e+19, "600 K": 6e+19, "900 K": 3e+20}, "seebeck_coefficient_at_that_power_factor_microvolt_per_K": {"300 K": -58, "600 K": -95, "900 K": -75}, "with_a_coefficient_of_at_least_100_microvolt_per_K": {"highest_power_factor_over_relaxation_time_1e10_W_per_m_K2_s": {"300 K": 2.1, "600 K": 9.5, "900 K": 19}, "doping_at_that_power_factor_per_cm3": {"300 K": 1e+19, "600 K": 5e+19, "900 K": 1e+20}, "seebeck_coefficient_at_that_power_factor_microvolt_per_K": {"300 K": -100, "600 K": -102, "900 K": -103}}, "gap_of_these_bands_eV": 0.34}, "ground_state": {"method": "r²SCAN+rVV10", "program": "dft", "energy_above_hull_meV_per_atom": 20, "magnetic_order": "none"}, "notes_on_the_results": {"notes": ["The bands are r²SCAN's, corrected by a fit to HSE06's own levels at 40 k-points. Near the edges the fit misses a point that is left out of it by about 5 meV, on average.", "The bands have a gap of 0.34 eV, against a gap of 0.12 eV in r²SCAN with spin–orbit coupling. HSE06 was made self-consistent on a thin k-mesh, which can widen a narrow gap by about 0.05 eV.", "Within 0.3 eV of their bottom, the conduction bands have minima at Γ (one valley) and at a point near k = (0.99, 0, 0.32) (2 valleys, 0.17 eV higher). Here k is in the reciprocal axes of the conventional cell. Valleys with a barrier of under 15 meV between them count as one.", "The undoped crystal's own electrons and holes change the coefficient by 10 μV/K or more up to 10¹⁸ per cm³ at 600 K and up to 10¹⁹ at 900 K, and the second set's often at heavier doping and lower temperature too. Those values hang on the gap, and on giving electrons and holes the same relaxation time.", "A null Seebeck coefficient at one doping is where the Fermi level would lie over 0.5 eV beyond the gap, which wasn't calculated.", "The highest power factor is sought among the dopings of 10¹⁷ to 10²¹ per cm³ that give the coefficient the carriers' own sign, and leave the Fermi level within 0.5 eV of the gap. At 900 K it is still rising at one of those limits. At 300, 600 and 900 K its coefficient is under 100 μV/K in size, so the carriers' own conduction of heat would leave a poor thermoelectric.", "The remaining notes are on the crystal's structure and ground state.", "In r²SCAN+rVV10, a gap as narrow as this crystal's is often half the real one, or less."]}, "run_times": {"this_property": ["r²SCAN single point, 2 runs (6 atoms): 7 s (45 k-points) and 12 s (180 k-points) on 4 vCPUs (AMD EPYC).", "r²SCAN single point with band energies, 2 runs (6 atoms, 108 k-points): 12 s (bands at 23 k-points) and 24 s (bands at 84 k-points) on 4 vCPUs (AMD EPYC).", "r²SCAN+SOC single point with band energies, 5 runs (6 atoms, 96 k-points): from 15 s (bands at 29 k-points) to 59 s (bands at 99 k-points) on 16 vCPUs (AMD EPYC), summing to 2.5 min.", "r²SCAN+SOC single point with band energies (6 atoms, 96 k-points, bands at 8 k-points): 59 s on 4 vCPUs (AMD EPYC).", "Gaussian-process model of a hybrid's correction to the bands, 3 runs: 1 to 2 s each on 4 vCPUs (AMD EPYC), summing to 4 s.", "HSE06+SOC single point with band energies, 2 runs (6 atoms, 24 k-points, light settings): 2.4 min (bands at 14 k-points) and 3.1 min (bands at 18 k-points) on 16 vCPUs (AMD EPYC).", "BoltzTraP2, band interpolation and Boltzmann transport (6 atoms, 12 bands, 302 irreducible k-points): 8 s on 4 vCPUs (AMD EPYC).", "BoltzTraP2, band interpolation and search for valleys (6 atoms, 12 bands, 302 irreducible k-points): 6 s on 4 vCPUs (AMD EPYC).", "Together these used 2.3 vCPU-hours."]}}